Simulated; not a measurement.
{"formula": "GeO", "space_group": "P2_12_12_1", "property": "band gap under pressure", "method": {"name": "r²SCAN, from cells of slightly less and more volume with the shape and atoms relaxed, at 0 K", "program": "dft", "known_error": "In our tests of r²SCAN on nine mostly stiff crystals without moments, the gap's dE/d ln V was on average 1.0 eV from the measured one and its dE/dP 7 meV per GPa, though a soft crystal's error per GPa can be many times that."}, "notes": ["The remaining notes are on the crystal's structure and ground state.", "The gap in r²SCAN is typically 20 to 30% too narrow, by our tests."], "caution": "The crystal's structure or ground state is in some doubt; see the notes after the results.", "values": {"gap_slope_with_pressure_meV_per_GPa": -164, "gap_slope_with_log_volume_eV": 4.53, "least_direct_gap_slope_with_log_volume_eV": 3.93, "hydrostatic_bulk_modulus_GPa": 27.6}, "structure": {"cell": {"a": 4.622, "b": 5.033, "c": 10.605}, "sites": [["Ge", "4a", 0.1152, 0.0017, 0.4859], ["Ge", "4a", 0.2163, 0.7164, 0.7533], ["O", "4a", 0.013, 0.5307, 0.1889], ["O", "4a", 0.2127, 0.6589, 0.9364]], "relaxed_in": "r²SCAN", "starting_structure": "a calculated one from the Alexandria database"}, "ground_state": {"method": "r²SCAN", "program": "dft", "energy_above_hull_meV_per_atom": 190, "band_gap_eV": 1.2, "magnetic_order": "none"}, "notes_on_the_results": {"notes": ["With 2% less and more volume (steps of 0.02 in ln V), and the shape and atoms relaxed, the pressure changes by +0.59 and −0.52 GPa, which is a bulk modulus of 27.6 GPa. Each 1% of volume changes a by 0.41%, b by 0.53% and c by 0.07%.", "The r²SCAN gap changes by −87 meV when squeezed and by +94 meV when stretched, so dE/d ln V is 4.53 eV and dE/dP is −164.1 meV per GPa.", "The least direct gap changes by −75 meV when squeezed and by +82 meV when stretched, so its dE/d ln V is 3.93 eV and its dE/dP is −142.4 meV per GPa.", "The remaining notes are on the crystal's structure and ground state.", "Another structure of this formula, one built by analogy with a form of PbO, in space group Pca2_1, whose strongest bonds, judged by their lengths, form layers, lies 47 meV per atom below the crystal."]}, "run_times": {"this_property": ["r²SCAN relaxation in a fixed cell, 6 runs (16 atoms, 168 k-points): from 10 s (3 steps) to 17 s (2 steps) on 16 vCPUs, summing to 77 s.", "r²SCAN single point with band energies, 3 runs (16 atoms, 48 k-points, bands at 37 k-points): 11 to 12 s each on 4 vCPUs (AMD EPYC), summing to 34 s.", "Together these used 23 vCPU-minutes."]}}